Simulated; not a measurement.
{"material": "amorphous Si₉₃Al₇ oxide", "family": "silicate glasses and oxynitrides", "design": {"base": "Si", "second": "Al", "second_percent": 7, "third": null, "third_percent": 0, "fourth": null, "fourth_percent": 0, "nitrogen": 0}, "nominal_atomic_percent": {"Al": 2.36, "O": 66.27, "Si": 31.37}, "method": "One cell of this glass, which learned potentials quenched from the melt and DFT then relaxed. One cell's values scatter about the glass's. Springs kept the hot anions from pairing. So fast a quench leaves more disorder than a real glass has, and the composition may really crystallise or unmix. VASP then calculated the cells in r²SCAN+rVV10 at one k-point, without spin. A cell counts as relaxed if no force is over 0.15 eV/Å. A learned potential proposes how the ions follow a strain or a field, and directions in which it slides are pinned. That can leave one cell's modulus a fifth too high. The moduli are Voigt's averages, an upper bound. Neighbours are counted within 1.32 times the cation's usual distance to its three nearest anions, and their means are over the cations. The mean bond length averages each kind of bond's median. The formation energy is from the elements' crystals and molecules, whose runs had their own cutoff and k-meshes, with no correction. The electrons' responses are plain r²SCAN's. The spectrum is of independent electrons on a finer mesh, with the empty bands raised by HSE06's shift. Tauc's line is fitted where α is 30,000 to 200,000 per cm, and no gap is given where it ends well below the cells' lowest transitions. The index is at 633 nm, from ε∞ in a finite field, with that spectrum's dispersion.", "check_against_measurements": {"summary": "Against measurements on dense films and bulk glasses of oxides and oxynitrides, this method's mean error, and its root-mean-square error in a change, were: density 1% low and 5% (45 cases); Young's modulus 18% low and 21% (29 cases); index 1% high and 3% (34 cases); dielectric constant κ 3% low and 37% (76 cases); Tauc gap 13% low and 23% (31 cases, and 1 with no value). Over amorphous materials of all sorts, they were 1% high and 2% for 50 bond lengths, and 1% high and 13% for 53 coordination numbers. No formation energy or thermal conductivity was compared.", "properties": {"density": {"bar": "met", "least_change_taken_as_resolved": "12%"}, "Young's modulus": {"bar": "missed, with an error in a change of 21% (23% among films), against a bar of 11% and 64% for predicting no change", "least_change_taken_as_resolved": "26%"}, "refractive index": {"bar": "missed, with an error in a change of 4.1% among films, against a bar of 3.5% and 19% for predicting no change", "least_change_taken_as_resolved": "7%"}, "dielectric constant κ": {"bar": "missed, with an error in a change of 37% (45% among films), against a bar of 15% and 90% for predicting no change", "least_change_taken_as_resolved": "45%"}, "Tauc gap": {"bar": "missed, with an error in a change of 23%, against a bar of 9% and 39% for predicting no change", "least_change_taken_as_resolved": "26%"}, "mean bond length": {"bar": "missed, with an error in a change of 2.7% among films, against a bar of 2% and 22% for predicting no change", "least_change_taken_as_resolved": "4%"}, "mean coordination number": {"bar": "missed, with an error in a change of 13% (15% among films), against a bar of 10% and 69% for predicting no change", "least_change_taken_as_resolved": "17%"}}}, "atoms_in_the_cell": {"Al": 2, "O": 67, "Si": 32}, "density_g_per_cm3": 2.219, "youngs_modulus_gpa": 72.852, "mean_coordination": 4.0, "mean_bond_length_angstrom": 1.624, "formation_energy_ev_per_atom": -2.986, "bulk_modulus_gpa": 44.856, "shear_modulus_gpa": 29.631, "failures": [], "structure_from_the_learned_potential": {"cubic_cell_side_angstrom": 11.498, "positions_angstrom": {"Al": [[8.149, 11.471, 4.84], [2.846, 1.608, 11.411]], "O": [[1.611, 1.512, 4.532], [5.823, 3.576, 4.39], [6.469, 11.082, 4.603], [7.057, 6.286, 6.776], [5.072, 9.078, 8.585], [1.74, 7.335, 3.264], [6.579, 8.658, 1.76], [7.079, 7.492, 9.683], [8.393, 10.668, 1.774], [5.813, 2.001, 8.916], [7.682, 3.184, 2.496], [6.551, 3.036, 11.158], [4.58, 1.273, 11.229], [1.539, 9.398, 0.844], [10.968, 8.251, 4.378], [9.54, 1.598, 1.437], [1.807, 10.826, 3.046], [7.858, 9.805, 9.373], [3.122, 5.246, 2.406], [2.619, 7.12, 0.724], [3.355, 3.328, 5.3], [5.309, 3.844, 1.856], [2.742, 8.712, 10.021], [9.111, 0.648, 8.808], [7.809, 3.796, 7.241], [6.38, 5.721, 11.467], [4.847, 10.38, 2.648], [2.329, 1.98, 9.78], [3.842, 0.182, 4.567], [0.594, 9.129, 7.381], [5.239, 4.423, 6.76], [8.354, 0.681, 6.396], [9.778, 4.537, 5.696], [2.711, 2.792, 1.264], [8.319, 7.628, 4.875], [3.798, 0.637, 7.968], [9.155, 10.09, 4.598], [11.078, 10.93, 1.689], [1.82, 0.416, 0.576], [9.856, 5.064, 8.302], [1.27, 7.034, 5.801], [8.574, 8.618, 0.119], [1.413, 11.419, 8.327], [4.157, 4.48, 11.417], [9.705, 7.509, 9.6], [4.553, 6.833, 9.687], [4.279, 7.703, 2.679], [4.262, 9.138, 0.506], [7.258, 8.843, 7.02], [0.71, 3.746, 5.269], [1.658, 10.714, 5.706], [10.826, 11.462, 6.854], [5.413, 1.852, 6.313], [6.361, 5.067, 9.001], [0.363, 6.755, 8.241], [7.077, 0.503, 10.628], [9.096, 8.279, 2.577], [5.578, 1.411, 2.913], [9.557, 11.164, 11.072], [11.304, 5.72, 3.914], [10.108, 2.509, 7.354], [2.883, 7.691, 7.718], [6.247, 11.21, 7.776], [1.86, 2.233, 7.143], [10.239, 3.397, 3.334], [8.723, 1.275, 3.876], [9.483, 7.375, 7.105]], "Si": [[2.926, 6.866, 2.3], [9.425, 3.953, 7.162], [8.411, 11.39, 9.986], [0.564, 7.08, 4.343], [3.559, 4.085, 1.398], [8.022, 7.52, 6.432], [4.911, 3.262, 5.694], [0.739, 10.704, 7.045], [2.336, 1.255, 8.37], [1.2, 10.835, 1.535], [1.879, 2.697, 5.594], [9.092, 2.362, 2.819], [3.813, 8.099, 8.976], [6.041, 6.3, 9.968], [8.121, 9.075, 1.603], [5.227, 0.01, 3.733], [9.612, 0.947, 7.29], [5.741, 4.267, 0.249], [6.18, 2.891, 2.989], [10.256, 6.64, 8.316], [6.628, 4.872, 7.422], [9.673, 0.004, 1.172], [2.754, 8.637, 0.134], [5.009, 8.969, 1.936], [6.492, 9.686, 8.132], [5.927, 1.661, 10.499], [2.231, 0.026, 4.428], [10.88, 4.293, 4.525], [1.304, 7.684, 7.277], [8.4, 8.289, 10.097], [9.409, 8.61, 4.134], [5.317, 1.048, 7.705]]}}, "structure_relaxed_by_dft": {"cubic_cell_side_angstrom": 11.485, "positions_angstrom": {"Al": [[8.132, 11.459, 4.833], [2.85, 1.592, 11.413]], "O": [[1.588, 1.502, 4.544], [5.813, 3.581, 4.384], [6.456, 11.064, 4.604], [7.06, 6.275, 6.774], [5.071, 9.072, 8.562], [1.736, 7.326, 3.245], [6.574, 8.645, 1.776], [7.076, 7.485, 9.661], [8.37, 10.67, 1.766], [5.8, 2.003, 8.91], [7.674, 3.191, 2.483], [6.56, 3.028, 11.146], [4.581, 1.267, 11.234], [1.544, 9.376, 0.857], [10.967, 8.256, 4.372], [9.535, 1.602, 1.432], [1.791, 10.798, 3.061], [7.857, 9.796, 9.348], [3.13, 5.239, 2.392], [2.627, 7.107, 0.707], [3.34, 3.325, 5.288], [5.301, 3.833, 1.848], [2.738, 8.728, 9.999], [9.107, 0.655, 8.796], [7.786, 3.777, 7.235], [6.37, 5.721, 11.464], [4.834, 10.375, 2.638], [2.337, 1.97, 9.784], [3.833, 0.191, 4.561], [0.588, 9.104, 7.38], [5.218, 4.427, 6.757], [8.34, 0.686, 6.385], [9.751, 4.542, 5.692], [2.711, 2.776, 1.274], [8.324, 7.612, 4.857], [3.79, 0.626, 7.961], [9.138, 10.084, 4.589], [11.057, 10.909, 1.697], [1.822, 0.404, 0.591], [9.826, 5.053, 8.299], [1.271, 7.02, 5.788], [8.544, 8.62, 0.111], [1.399, 11.405, 8.328], [4.157, 4.458, 11.388], [9.704, 7.504, 9.59], [4.546, 6.843, 9.693], [4.271, 7.699, 2.674], [4.267, 9.124, 0.494], [7.264, 8.835, 6.999], [0.694, 3.744, 5.28], [1.673, 10.693, 5.721], [10.811, 11.439, 6.838], [5.398, 1.856, 6.302], [6.343, 5.063, 8.997], [0.373, 6.723, 8.229], [7.067, 0.488, 10.61], [9.106, 8.284, 2.562], [5.572, 1.414, 2.911], [9.551, 11.15, 11.056], [11.288, 5.719, 3.909], [10.102, 2.507, 7.336], [2.886, 7.683, 7.702], [6.246, 11.205, 7.761], [1.859, 2.233, 7.146], [10.229, 3.389, 3.338], [8.691, 1.275, 3.861], [9.487, 7.364, 7.092]], "Si": [[2.925, 6.856, 2.286], [9.401, 3.946, 7.156], [8.407, 11.377, 9.969], [0.568, 7.078, 4.33], [3.557, 4.074, 1.387], [8.023, 7.507, 6.416], [4.897, 3.268, 5.686], [0.736, 10.679, 7.046], [2.332, 1.249, 8.371], [1.192, 10.81, 1.546], [1.866, 2.696, 5.597], [9.078, 2.364, 2.811], [3.811, 8.1, 8.961], [6.033, 6.299, 9.962], [8.111, 9.072, 1.601], [5.218, 0.014, 3.727], [9.603, 0.947, 7.276], [5.744, 4.258, 0.244], [6.175, 2.895, 2.986], [10.251, 6.623, 8.309], [6.613, 4.865, 7.418], [9.66, 0.006, 1.169], [2.754, 8.629, 0.125], [5.005, 8.963, 1.932], [6.491, 9.679, 8.104], [5.923, 1.653, 10.492], [2.224, 0.02, 4.435], [10.858, 4.297, 4.527], [1.307, 7.661, 7.268], [8.395, 8.283, 10.077], [9.409, 8.607, 4.124], [5.307, 1.051, 7.696]]}}, "run_times": ["melt and quench on the learned potential PET-MAD-S 1.6 (with VASP's single points, to correct its pressure), 6 runs (98 to 101 atoms): 4,573 to 7,019 s each on 4 vCPUs (AMD EPYC).", "r²SCAN+rVV10 relaxation in VASP, 6 runs (98 to 101 atoms): 194 to 429 s each on 16 vCPUs (AMD EPYC, Intel Xeon).", "r²SCAN response to a field in VASP, 4 runs (98 to 101 atoms): 795 to 1,609 s each on 16 vCPUs (AMD EPYC).", "r²SCAN+rVV10 force constants in VASP, 4 runs (98 to 101 atoms): 431 to 676 s each on 16 vCPUs (AMD EPYC, Intel Xeon).", "r²SCAN+rVV10 elastic constants in VASP, 6 runs (98 to 101 atoms): 704 to 1,877 s each on 16 vCPUs (AMD EPYC).", "HSE06 levels in VASP, 4 runs (98 to 101 atoms): 101 to 194 s each on 16 vCPUs (AMD EPYC, Intel Xeon).", "r²SCAN optical spectrum in VASP, 4 runs (98 to 101 atoms): 331 to 702 s each on 16 vCPUs (AMD EPYC, Intel Xeon).", "r²SCAN response to a field in VASP (again, by damped steps, as the Born charges had missed their sum rule), 3 runs (98 to 100 atoms): 1,915 to 2,421 s each on 16 vCPUs (AMD EPYC)."]}